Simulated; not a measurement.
{"formula": "K2BaCaCl6", "space_group": "P2_1/c", "property": "relaxed structure and formation energy", "method": {"name": "r²SCAN+rVV10", "program": "dft"}, "notes": ["A learned potential took the relaxation's first steps, and DFT finished it. No distortion of lower symmetry was looked for, except any that an order of spins or orbitals brings, so the crystal may be unstable against one.", "The hull is built from a list of measured and predicted phases of these elements, in the same method. Most of those were relaxed by a learned potential and then loosely by DFT, which in a few left the potential's cell as it was.", "A label such as Cl1 counts that element's sites, in the structure's order.", "The formation energy is relative to bcc K, bcc Ba, fcc Ca and Cl₂ molecules.", "Our list of phases has no other structure of this formula, so none was compared.", "The gap of a halide in r²SCAN+rVV10 is typically 25 to 35% too narrow, by our tests."], "structure": {"cell": {"a": 7.336, "b": 7.903, "c": 12.882, "beta": 124}, "sites": [["K", "4e", 0.2828, 0.0821, 0.7517], ["Ba", "2a", 0, 0, 0], ["Ca", "2d", 0.5, 0, 0.5], ["Cl", "4e", 0.1301, 0.0554, 0.2664], ["Cl", "4e", 0.2674, 0.6799, 0.0671], ["Cl", "4e", 0.4037, 0.2064, 0.0727]], "relaxed_in": "r²SCAN+rVV10", "before_relaxation": {"source": "a calculated one from the Alexandria database", "space_group": "P2_1/c", "cell": {"a": 7.614, "b": 7.984, "c": 13.175, "beta": 124.53}, "sites": [["K", "4e", 0.2771, 0.0695, 0.7506], ["Ba", "2a", 0, 0, 0], ["Ca", "2d", 0.5, 0, 0.5], ["Cl", "4e", 0.1347, 0.0559, 0.2666], ["Cl", "4e", 0.28, 0.6892, 0.067], ["Cl", "4e", 0.3914, 0.2144, 0.0732]]}}, "values": {"formation_energy_eV_per_atom": -2.631, "energy_above_hull_meV_per_atom": 53, "cohesive_energy_eV_per_atom": 4.05, "band_gap_eV": 6.03, "gap_is_direct": false, "least_direct_gap_eV": 6.05, "density_g_per_cm3": 2.51, "volume_Å3_per_atom": 30.96, "magnetic_order": "none", "dimensions_of_bonding": 3, "is_polar": false, "nearest_neighbours_Å": {"Ca–Cl": 2.71, "Ba–Cl": 3.02, "K–Cl": 3.1}, "neighbours": {"K": "8 Cl (6 at 3.10 to 3.36 and 2 at 3.84 to 3.90 Å) [1 more Cl at 4.57 Å]", "Ba": "6 Cl (2 at 3.02, 2 at 3.03 and 2 at 3.04 Å) [BaCl₆ octahedron, angles 86 to 94°]", "Ca": "6 Cl (2 at 2.71, 2 at 2.73 and 2 at 2.74 Å) [CaCl₆ octahedron]", "Cl1": "1 Ca at 2.73 Å, 1 Ba at 3.04 Å and 2 K at 3.10 and 3.12 Å", "Cl2": "1 Ca at 2.71 Å, 1 Ba at 3.02 Å and 3 K (1 at 3.11, 1 at 3.36 and 1 at 3.90 Å)", "Cl3": "1 Ca at 2.74 Å, 1 Ba at 3.03 Å and 3 K (1 at 3.13, 1 at 3.34 and 1 at 3.84 Å)"}, "lowest_mixture_of_other_formulas": [{"formula": "KCaCl3", "space_group": "Cmcm", "share_of_atoms": 0.5, "formation_energy_eV_per_atom": -2.634, "structure_is_by_analogy": true}, {"formula": "BaCl2", "space_group": "Pnma", "share_of_atoms": 0.3, "formation_energy_eV_per_atom": -3.03, "structure_is_from": "the Materials Project"}, {"formula": "KCl", "space_group": "Fm-3m", "share_of_atoms": 0.2, "formation_energy_eV_per_atom": -2.288, "structure_is_from": "the Materials Project"}], "energy_above_that_mixture_meV_per_atom": 53}, "notes_on_the_results": {"notes": ["Through its 6 Cl, Ba shares corners with 6 Ca. Through its 6 Cl, Ca shares corners with 6 Ba. That count leaves out K.", "No moments survive from a start with parallel spins.", "The band gap is indirect, from the zone-boundary point k = (0.5, 0, 0) to Γ. The least direct gap lies at Γ. Here k is in the reciprocal axes of the conventional cell."], "on_the_method": {"known_error": "On compounds with a large volume per atom in our tests, it missed measured formation enthalpies by 0.06 eV per atom and volumes by 1.7% on average. Its competing phases and elements may have used any of our builds. Put on one zero, their energies agreed within 0.13 meV per atom in nine of ten, but about one magnetic run in fifty ended in another state."}}, "run_times": {"relaxation_and_ground_state": ["The learned potential PET-MAD, first guess at the structure, which DFT may not use (20 atoms): 10 s on 4 vCPUs (AMD EPYC).", "r²SCAN+rVV10 single point, 2 runs (20 atoms): 10 s (18 k-points, spin-polarised) and 17 s (72 k-points) on 16 vCPUs (Intel Xeon).", "r²SCAN+rVV10 relaxation (20 atoms, 18 k-points, 5 steps): 16 s on 16 vCPUs (Intel Xeon).", "r²SCAN+rVV10 single point with band energies, 2 runs (20 atoms, 18 k-points): 9 s (bands at 40 k-points) and 24 s (bands at 54 k-points) on 16 vCPUs.", "Together these used 21 vCPU-minutes."]}}